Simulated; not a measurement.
{"formula": "SrIn2Bi2", "space_group": "P6_3/mmc", "property": "electron–phonon coupling and superconductivity", "method": {"name": "An attempt at harmonic phonons and their coupling to the electrons by linear response in r²SCAN, without spin–orbit coupling, and then at the isotropic Eliashberg equations, with an assumed μ* of 0.13, the conventional value (arXiv:cond-mat/9604124), which we take at the phonons' root mean square energy", "program": "dft", "known_error": "In our tests, several metals that have been made had an imaginary phonon in PBEsol, and of the 48 that didn't, three had one in r²SCAN."}, "notes": ["Spin–orbit coupling is left out, which may matter with Bi.", "The second relaxation and the linear response have no dispersion forces."], "caution": "Some of these results are doubtful; see the notes after them.", "structure": {"cell": {"a": 4.643, "c": 19.035}, "sites": [["Sr", "2a", 0, 0, 0], ["In", "4f", "1/3", "2/3", 0.1766], ["Bi", "4f", "1/3", "2/3", 0.6107]], "relaxed_in": "r²SCAN+rVV10", "starting_structure": "a calculated one, made by putting other elements into a structure from the Materials Project or the Crystallography Open Database and relaxing it with the learned potential PET-OMat"}, "values": {"electron_phonon_coupling_lambda": null, "superconducting_temperature_K": null}, "ground_state": {"method": "r²SCAN+rVV10", "program": "dft", "energy_above_hull_meV_per_atom": 0, "magnetic_order": "none"}, "notes_on_the_results": {"notes": ["No value is given. It is a semimetal or a poor metal, with a plasma energy of 0.7 eV in r²SCAN, whose few carriers depend too much on the functional and the mesh. There were 2 runs, in which the phonons' mesh, the k-points and the Fermi surface's mesh stood for supercells of the following widths. At 14, 28 and 84 Å, some phonons came out imaginary between the calculated wavevectors. At 19, 37 and 112 Å, the plasma energy was too low, and λ was 0.070.", "The run's numbers follow all the same. They may be far off.", "The DFT code relaxed the crystal again in r²SCAN, where its volume is 2.0% larger. Linear response gave its harmonic phonons and their coupling to the electrons, on a mesh that stands for a supercell 19 Å wide. The electrons' smearing of 0.4 eV, with which the phonons were calculated, can hide a weak charge-density wave. For the sums over the Fermi surface, the phonons and their coupling were interpolated onto a much denser mesh.", "Coupling: λ = 0.07, with 0.03 states per eV per atom at r²SCAN's Fermi level. The phonons that couple have a logarithmic mean of 4.6 meV and a root mean square of 8.2 meV, so λ⟨ω²⟩ = 5 meV². That product goes inversely as the mass of the atoms that move, so it weighs light atoms most, and compares the strength of scattering only between crystals of like masses. The highest phonon is 21.9 meV.", "Phonons under 3.1 meV give half of λ. Phonons this soft may be real, or too soft. In our test, r²SCAN gave Cd such phonons, and over twice its measured λ. By wavevector, the 6% of the zone that couples most strongly gives half. The three lowest of the 30 branches give 63%. By the atoms that move, Sr gives 0.01, In gives 0.03 and Bi gives 0.03.", "Transition: the isotropic Eliashberg equations give none down to 0.1 K with an assumed repulsion of μ* = 0.13, or even 0.10.", "The coupling makes the electrons 1 + λ = 1.07 times as heavy, and with that their heat capacity over the temperature is γ = 0.38 mJ/(mol K²) per formula unit. The bands alone give a plasma energy of E = 0.7 eV and a Fermi speed of v = 0.49 × 10⁶ m/s, in the mean over directions. With no isotropic transition, no gap, penetration depth or coherence length is given.", "With an eighth of the points on the mesh for the Fermi surface, λ comes out 5% lower. The full mesh's density of states is within 3% of the converged one. These numbers are from the run at 19, 37 and 112 Å. At q = (0, 0, 0.5) and q = (0.5, 0, 0.5) in the reciprocal axes of the cell that is given, where a distortion would double the primitive cell, the phonons are merely interpolated, so an instability there could be missed.", "The remaining notes are on the crystal's structure and ground state.", "The ground state's bands, in r²SCAN+rVV10, touch or overlap only slightly, and that functional can close a real gap.", "Spin–orbit coupling takes the ground state's density of states at the Fermi level from 0.03 to 0.06 per eV per atom."]}, "run_times": {"this_property": ["r²SCAN single point (10 atoms, 50 k-points): 12 s on 4 vCPUs (Intel Xeon).", "r²SCAN relaxation (10 atoms, 98 k-points, 6 steps): 32 s on 4 vCPUs (Intel Xeon).", "r²SCAN relaxation, 2 runs (10 atoms): 8 s (363 k-points, 2 steps) and 9 s (128 k-points, 3 steps) on 16 vCPUs (Intel Xeon).", "r²SCAN DFPT electron–phonon coupling with its ground state, Boltzmann resistivity and Eliashberg equations, completed despite an imaginary phonon (10 atoms, 72 k-points, 9-point q-mesh, 1,944-point fine k- and q-mesh): 3.0 h on 60 vCPUs (Intel Xeon).", "r²SCAN DFPT electron–phonon coupling with its ground state, Boltzmann resistivity and Eliashberg equations (10 atoms, 128 k-points, 16-point q-mesh, 3,456-point fine k- and q-mesh): 2.9 h on 60 vCPUs (Intel Xeon).", "Together these used 356 vCPU-hours."]}}